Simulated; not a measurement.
{"formula": "Y2TiPt3Si4", "space_group": "P-4m2", "property": "Bader charges", "method": {"name": "r²SCAN, with Bader's analysis of the density", "program": "our DFT code", "known_error": "In our tests on over 100 crystals, our DFT code's and VASP's mean charges of an element differed by 0.01 e in the median, and by about 0.3 e at most, in perchlorates, where our DFT code's match a calculation with all the electrons."}, "notes": ["Sites are numbered by element in the order of the structure's list, and are given only where an element's atoms differ by 0.05 e or more.", "A Bader charge is not an oxidation state: in a salt it's usually smaller, and in an alloy it also counts how the atoms share the space.", "Our own script averages the atoms' charges, and gives any maximum of the density on a bond between two like atoms of a non-metal or metalloid to those atoms.", "Electrons between the atoms, as in an electride, count as an atom's unless the density has a maximum there.", "The values leave out spin–orbit coupling."], "structure": {"cell": {"a": 4.099, "c": 10.387}, "sites": [["Y", "2g", 0, 0.5, 0.2557], ["Ti", "1a", 0, 0, 0], ["Pt", "1b", 0.5, 0.5, 0], ["Pt", "2g", 0, 0.5, 0.6228], ["Si", "1c", 0.5, 0.5, 0.5], ["Si", "1d", 0, 0, 0.5], ["Si", "2g", 0, 0.5, 0.8557]], "relaxed_in": "r²SCAN", "starting_structure": "a calculated one from the Alexandria database"}, "values": {"mean_charges_e": {"Y": 1.79, "Ti": 1.31, "Pt": -2.16, "Si": 0.4}, "charges_of_unlike_sites_e": {"Pt1": -1.7, "Pt2": -2.39, "Si1": 1.16, "Si2": 1.15, "Si3": -0.35}, "mean_basin_volumes_Å3": {"Y": 15.1, "Ti": 10.9, "Pt": 25.5, "Si": 14.2}}, "ground_state": {"method": "r²SCAN", "program": "our DFT code", "energy_above_hull_meV_per_atom": 29, "magnetic_order": "none"}, "run_times": {"this_property": ["Our DFT code, r²SCAN single point with Bader charges (10 atoms, 486 k-points): 41 s on 4 vCPUs (AMD EPYC)."]}}